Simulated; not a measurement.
{"series": "F, at the vacancy that S7 leaves in a stack of amorphous HfO₂ on monolayer MoS₂, and in stacks of the same bonding, by the sheet's metal", "what_changes": "the sheet's metal", "about": "These values are gathered from the members' own records, and the series may have further members that aren't given here. A pair of members is compared in the methods that have both. The methods disagree on it if two put it in opposite orders, each by more than any stated margin, and it's otherwise too close to tell if one is within that margin. Signs are counted likewise. A percentage is null where the mean size is within the margin. Agreement between methods doesn't show that they're right.", "quantities": [{"quantity": "the binding energy against the free atoms or radicals, in eV, with the Fermi level at mid-gap in the material that each member names", "methods_and_checks": [{"for": ["Mo: a vacancy of S, with monolayer MoS₂"], "about": "Plane-wave PAW DFT, with waves that fade out about a cutoff of 510 eV and end at 561, the one k-point (¼, ¼, ¼) and 0.01 eV of Gaussian smearing. The meta-GGA r²SCAN and the screened hybrid HSE06 each relaxed all the atoms, at a fixed lattice. In this stack r²SCAN has rVV10 and HSE06 has D3(BJ), and the others have no dispersion. In the model that corrects for periodic images, the sheet has its bulk crystal's permittivities over one layer's spacing, and a further 0.6 Å of vacuum, with smoothed edges, parts it from the insulator on each side. That width was fitted to the far atoms' potentials in 58 charged states of such stacks with glasses, and in five with h-BN. The learned potential PET-MAD proposed the forms. Each defect is in its lowest held charge, and a group such as OH is whole unless a note says otherwise. A layer's band edges are calculated apart, in the same functional on a k-mesh, and lined up by the potential at its inner atoms. They are the bulk material's, and lack a thin layer's confinement, though a monolayer's are those of the lone sheet. A crystal's have r²SCAN's shift from spin–orbit coupling, which nothing else has, and a glass's lie in the tails of its bands. Against 10 measured activation energies of H₂'s reaction with dangling bonds and of the H's loss, with zero-point terms, HSE06 was 0.35 eV off on average (16% of their size). That missed our marks, but beat predicting no change between like cases. The others' mean misses were: HISS 0.36 eV (17%), r²SCAN 0.39 eV (18%). At the Si and Ge of a channel, its barriers counted from H₂ in the gas were on average 0.33 eV too low (21%), and its energies to free an H atom 0.48 eV too high (18%). Some of the measured barriers count from H₂ dissolved in the oxide, which could move that first error by 0.1 eV (6%) either way. Those are all in Si, SiGe, SiC or SiO₂, and no other material's, passivant's or step's energy was checked. r²SCAN's anharmonic X–H stretches were on average 2.6% from 12 measured ones, some of them on free surfaces. That failed our check, as it did no better between like cases than predicting no change. Against 10 measured levels of dangling bonds at Si and SiC under SiO₂, HSE06 was 0.58 eV off on average (28% of the gap). That failed our check, as it did no better between like cases than predicting no change. On Si its +1/0 levels were on average 0.31 eV too low (28%), and its 0/−1 levels 0.13 eV too high (12%). On SiC those of a C adatom over a second-layer C, which may not be the measured centre, were 2.01 eV too high (62%). Against 46 measured levels of main-group defects in bulk crystals, placed in the middle of such stacks' channels, HSE06 gave a value for 43, and was 0.13 eV off on average (7% of the gap). That missed our marks, but beat predicting no change between like cases. Against 24 measured levels of transition metals placed likewise, HSE06 was 0.18 eV off on average (13% of the gap). That passed our check. Against 9 measured levels in insulators, which are less surely assigned, HSE06 gave a value for 7, and was 0.54 eV off on average (8% of the insulator's calculated gap), mostly too low. That missed our marks, but beat predicting no change between like cases. Against 36 measured valence offsets at insulators, HSE06 was 0.73 eV off on average (36% of their size), mostly too low. That missed our marks, but beat predicting no change between like cases. HSE06's isotropic hyperfine couplings were a median of 22% from 9 measured ones. That missed our marks, but beat predicting no change between like cases."}, {"for": ["W: a vacancy of S, with monolayer WS₂"], "about": "Plane-wave PAW DFT, with waves that fade out about a cutoff of 510 eV and end at 561, the one k-point (¼, ¼, ¼) and 0.01 eV of Gaussian smearing. The meta-GGA r²SCAN and the screened hybrid HSE06 each relaxed all the atoms, at a fixed lattice. In this stack r²SCAN has rVV10 and HSE06 has D3(BJ), and the others have no dispersion. In the model that corrects for periodic images, the sheet has its bulk crystal's permittivities over one layer's spacing, and a further 0.6 Å of vacuum, with smoothed edges, parts it from the insulator on each side. That width was fitted to the far atoms' potentials in 58 charged states of such stacks with glasses, and in five with h-BN. The learned potential PET-MAD proposed the forms. Each defect is in its lowest held charge, and a group such as OH is whole unless a note says otherwise. A layer's band edges are calculated apart, in the same functional on a k-mesh, and lined up by the potential at its inner atoms. They are the bulk material's, and lack a thin layer's confinement, though a monolayer's are those of the lone sheet. A crystal's have r²SCAN's shift from spin–orbit coupling, which nothing else has, and a glass's lie in the tails of its bands. Against 10 measured activation energies of H₂'s reaction with dangling bonds and of the H's loss, with zero-point terms, HSE06 was 0.35 eV off on average (16% of their size). That missed our marks, but beat predicting no change between like cases. The others' mean misses were: HISS 0.36 eV (17%), r²SCAN 0.39 eV (18%). At the Si and Ge of a channel, its barriers counted from H₂ in the gas were on average 0.33 eV too low (21%), and its energies to free an H atom 0.48 eV too high (18%). Some of the measured barriers count from H₂ dissolved in the oxide, which could move that first error by 0.1 eV (6%) either way. Those are all in Si, SiGe, SiC or SiO₂, and no other material's, passivant's or step's energy was checked. r²SCAN's anharmonic X–H stretches were on average 2.6% from 12 measured ones, some of them on free surfaces. That failed our check, as it did no better between like cases than predicting no change. Against 10 measured levels of dangling bonds at Si and SiC under SiO₂, HSE06 was 0.58 eV off on average (28% of the gap). That failed our check, as it did no better between like cases than predicting no change. On Si its +1/0 levels were on average 0.31 eV too low (28%), and its 0/−1 levels 0.13 eV too high (12%). On SiC those of a C adatom over a second-layer C, which may not be the measured centre, were 2.01 eV too high (62%). Against 46 measured levels of main-group defects in bulk crystals, placed in the middle of such stacks' channels, HSE06 gave a value for 43, and was 0.13 eV off on average (7% of the gap). That missed our marks, but beat predicting no change between like cases. Against 24 measured levels of transition metals placed likewise, HSE06 was 0.18 eV off on average (13% of the gap). That passed our check. Against 9 measured levels in insulators, which are less surely assigned, HSE06 gave a value for 7, and was 0.54 eV off on average (8% of the insulator's calculated gap), mostly too low. That missed our marks, but beat predicting no change between like cases. Against 36 measured valence offsets at insulators, HSE06 was 0.73 eV off on average (36% of their size), mostly too low. That missed our marks, but beat predicting no change between like cases. HSE06's isotropic hyperfine couplings were a median of 22% from 9 measured ones. That missed our marks, but beat predicting no change between like cases."}], "members": [{"member": "Mo: a vacancy of S, with monolayer MoS₂", "note": "At mid-gap HSE06 has the charge 0 when bare, and +1 with the passivant. Bare: In r²SCAN charge −1 lies 0.12 eV lower, by its relaxation alone, once the defect has moved to a site nearby, which isn't counted here.", "HSE06": 4.55, "HISS": 4.55, "r²SCAN": 4.83}, {"member": "W: a vacancy of S, with monolayer WS₂", "note": "At mid-gap HSE06 has the charge 0 when bare, and +1 with the passivant. With the passivant: In HSE06 these atoms have left their sites in the clean stack, by up to 1.7 Å: in charge −2 and −3, F199. The energies and levels of such a charge include that rearrangement. With the passivant: In HSE06's charge −2 and −3 the whole sheet has slid along the film, as only so small a cell allows. That is in its energy.", "HSE06": 4.16, "HISS": 4.11, "r²SCAN": 4.48}], "agreement": {"margin": 0.05, "all methods": {"on_each_member's_sign": {"agree": 2, "disagree": 0}, "on_each_pair's_order": {"agree": 1, "disagree": 0}}, "HISS against HSE06": {"on_each_member's_sign": {"agree": 2, "disagree": 0}, "on_each_pair's_order": {"agree": 1, "disagree": 0}, "mean_difference": -0.025, "mean_absolute_difference_as_percent_of_the_mean_size": 0.6, "mean_absolute_difference_in_changes_between_members_as_percent_of_their_mean_size": 12.8}, "r²SCAN against HSE06": {"on_each_member's_sign": {"agree": 2, "disagree": 0}, "on_each_pair's_order": {"agree": 1, "disagree": 0}, "mean_difference": 0.3, "mean_absolute_difference_as_percent_of_the_mean_size": 6.9, "mean_absolute_difference_in_changes_between_members_as_percent_of_their_mean_size": 10.3}}}, {"quantity": "the energy that passivation takes up, in eV, with atoms exchanged with their elements and the Fermi level at mid-gap in the material that each member names", "methods_and_checks": [{"for": ["Mo: a vacancy of S, with monolayer MoS₂"], "about": "Plane-wave PAW DFT, with waves that fade out about a cutoff of 510 eV and end at 561, the one k-point (¼, ¼, ¼) and 0.01 eV of Gaussian smearing. The meta-GGA r²SCAN and the screened hybrid HSE06 each relaxed all the atoms, at a fixed lattice. In this stack r²SCAN has rVV10 and HSE06 has D3(BJ), and the others have no dispersion. In the model that corrects for periodic images, the sheet has its bulk crystal's permittivities over one layer's spacing, and a further 0.6 Å of vacuum, with smoothed edges, parts it from the insulator on each side. That width was fitted to the far atoms' potentials in 58 charged states of such stacks with glasses, and in five with h-BN. The learned potential PET-MAD proposed the forms. Each defect is in its lowest held charge, and a group such as OH is whole unless a note says otherwise. A layer's band edges are calculated apart, in the same functional on a k-mesh, and lined up by the potential at its inner atoms. They are the bulk material's, and lack a thin layer's confinement, though a monolayer's are those of the lone sheet. A crystal's have r²SCAN's shift from spin–orbit coupling, which nothing else has, and a glass's lie in the tails of its bands. Against 10 measured activation energies of H₂'s reaction with dangling bonds and of the H's loss, with zero-point terms, HSE06 was 0.35 eV off on average (16% of their size). That missed our marks, but beat predicting no change between like cases. The others' mean misses were: HISS 0.36 eV (17%), r²SCAN 0.39 eV (18%). At the Si and Ge of a channel, its barriers counted from H₂ in the gas were on average 0.33 eV too low (21%), and its energies to free an H atom 0.48 eV too high (18%). Some of the measured barriers count from H₂ dissolved in the oxide, which could move that first error by 0.1 eV (6%) either way. Those are all in Si, SiGe, SiC or SiO₂, and no other material's, passivant's or step's energy was checked. r²SCAN's anharmonic X–H stretches were on average 2.6% from 12 measured ones, some of them on free surfaces. That failed our check, as it did no better between like cases than predicting no change. Against 10 measured levels of dangling bonds at Si and SiC under SiO₂, HSE06 was 0.58 eV off on average (28% of the gap). That failed our check, as it did no better between like cases than predicting no change. On Si its +1/0 levels were on average 0.31 eV too low (28%), and its 0/−1 levels 0.13 eV too high (12%). On SiC those of a C adatom over a second-layer C, which may not be the measured centre, were 2.01 eV too high (62%). Against 46 measured levels of main-group defects in bulk crystals, placed in the middle of such stacks' channels, HSE06 gave a value for 43, and was 0.13 eV off on average (7% of the gap). That missed our marks, but beat predicting no change between like cases. Against 24 measured levels of transition metals placed likewise, HSE06 was 0.18 eV off on average (13% of the gap). That passed our check. Against 9 measured levels in insulators, which are less surely assigned, HSE06 gave a value for 7, and was 0.54 eV off on average (8% of the insulator's calculated gap), mostly too low. That missed our marks, but beat predicting no change between like cases. Against 36 measured valence offsets at insulators, HSE06 was 0.73 eV off on average (36% of their size), mostly too low. That missed our marks, but beat predicting no change between like cases. HSE06's isotropic hyperfine couplings were a median of 22% from 9 measured ones. That missed our marks, but beat predicting no change between like cases."}, {"for": ["W: a vacancy of S, with monolayer WS₂"], "about": "Plane-wave PAW DFT, with waves that fade out about a cutoff of 510 eV and end at 561, the one k-point (¼, ¼, ¼) and 0.01 eV of Gaussian smearing. The meta-GGA r²SCAN and the screened hybrid HSE06 each relaxed all the atoms, at a fixed lattice. In this stack r²SCAN has rVV10 and HSE06 has D3(BJ), and the others have no dispersion. In the model that corrects for periodic images, the sheet has its bulk crystal's permittivities over one layer's spacing, and a further 0.6 Å of vacuum, with smoothed edges, parts it from the insulator on each side. That width was fitted to the far atoms' potentials in 58 charged states of such stacks with glasses, and in five with h-BN. The learned potential PET-MAD proposed the forms. Each defect is in its lowest held charge, and a group such as OH is whole unless a note says otherwise. A layer's band edges are calculated apart, in the same functional on a k-mesh, and lined up by the potential at its inner atoms. They are the bulk material's, and lack a thin layer's confinement, though a monolayer's are those of the lone sheet. A crystal's have r²SCAN's shift from spin–orbit coupling, which nothing else has, and a glass's lie in the tails of its bands. Against 10 measured activation energies of H₂'s reaction with dangling bonds and of the H's loss, with zero-point terms, HSE06 was 0.35 eV off on average (16% of their size). That missed our marks, but beat predicting no change between like cases. The others' mean misses were: HISS 0.36 eV (17%), r²SCAN 0.39 eV (18%). At the Si and Ge of a channel, its barriers counted from H₂ in the gas were on average 0.33 eV too low (21%), and its energies to free an H atom 0.48 eV too high (18%). Some of the measured barriers count from H₂ dissolved in the oxide, which could move that first error by 0.1 eV (6%) either way. Those are all in Si, SiGe, SiC or SiO₂, and no other material's, passivant's or step's energy was checked. r²SCAN's anharmonic X–H stretches were on average 2.6% from 12 measured ones, some of them on free surfaces. That failed our check, as it did no better between like cases than predicting no change. Against 10 measured levels of dangling bonds at Si and SiC under SiO₂, HSE06 was 0.58 eV off on average (28% of the gap). That failed our check, as it did no better between like cases than predicting no change. On Si its +1/0 levels were on average 0.31 eV too low (28%), and its 0/−1 levels 0.13 eV too high (12%). On SiC those of a C adatom over a second-layer C, which may not be the measured centre, were 2.01 eV too high (62%). Against 46 measured levels of main-group defects in bulk crystals, placed in the middle of such stacks' channels, HSE06 gave a value for 43, and was 0.13 eV off on average (7% of the gap). That missed our marks, but beat predicting no change between like cases. Against 24 measured levels of transition metals placed likewise, HSE06 was 0.18 eV off on average (13% of the gap). That passed our check. Against 9 measured levels in insulators, which are less surely assigned, HSE06 gave a value for 7, and was 0.54 eV off on average (8% of the insulator's calculated gap), mostly too low. That missed our marks, but beat predicting no change between like cases. Against 36 measured valence offsets at insulators, HSE06 was 0.73 eV off on average (36% of their size), mostly too low. That missed our marks, but beat predicting no change between like cases. HSE06's isotropic hyperfine couplings were a median of 22% from 9 measured ones. That missed our marks, but beat predicting no change between like cases."}], "members": [{"member": "Mo: a vacancy of S, with monolayer MoS₂", "note": "At mid-gap HSE06 has the charge 0 when bare, and +1 with the passivant. Bare: In r²SCAN charge −1 lies 0.12 eV lower, by its relaxation alone, once the defect has moved to a site nearby, which isn't counted here.", "HSE06": -3.77, "HISS": -3.9, "r²SCAN": -3.96}, {"member": "W: a vacancy of S, with monolayer WS₂", "note": "At mid-gap HSE06 has the charge 0 when bare, and +1 with the passivant. With the passivant: In HSE06 these atoms have left their sites in the clean stack, by up to 1.7 Å: in charge −2 and −3, F199. The energies and levels of such a charge include that rearrangement. With the passivant: In HSE06's charge −2 and −3 the whole sheet has slid along the film, as only so small a cell allows. That is in its energy.", "HSE06": -3.38, "HISS": -3.46, "r²SCAN": -3.62}], "agreement": {"margin": 0.05, "all methods": {"on_each_member's_sign": {"agree": 2, "disagree": 0}, "on_each_pair's_order": {"agree": 1, "disagree": 0}}, "HISS against HSE06": {"on_each_member's_sign": {"agree": 2, "disagree": 0}, "on_each_pair's_order": {"agree": 1, "disagree": 0}, "mean_difference": -0.105, "mean_absolute_difference_as_percent_of_the_mean_size": 2.9, "mean_absolute_difference_in_changes_between_members_as_percent_of_their_mean_size": 12.8}, "r²SCAN against HSE06": {"on_each_member's_sign": {"agree": 2, "disagree": 0}, "on_each_pair's_order": {"agree": 1, "disagree": 0}, "mean_difference": -0.215, "mean_absolute_difference_as_percent_of_the_mean_size": 6.0, "mean_absolute_difference_in_changes_between_members_as_percent_of_their_mean_size": 12.8}}}, {"quantity": "the level +1/0 with the passivant, in eV over the valence edge of the material that each member names", "methods_and_checks": [{"for": ["Mo: a vacancy of S, with monolayer MoS₂"], "about": "Plane-wave PAW DFT, with waves that fade out about a cutoff of 510 eV and end at 561, the one k-point (¼, ¼, ¼) and 0.01 eV of Gaussian smearing. The meta-GGA r²SCAN and the screened hybrid HSE06 each relaxed all the atoms, at a fixed lattice. In this stack r²SCAN has rVV10 and HSE06 has D3(BJ), and the others have no dispersion. In the model that corrects for periodic images, the sheet has its bulk crystal's permittivities over one layer's spacing, and a further 0.6 Å of vacuum, with smoothed edges, parts it from the insulator on each side. That width was fitted to the far atoms' potentials in 58 charged states of such stacks with glasses, and in five with h-BN. The learned potential PET-MAD proposed the forms. Each defect is in its lowest held charge, and a group such as OH is whole unless a note says otherwise. A layer's band edges are calculated apart, in the same functional on a k-mesh, and lined up by the potential at its inner atoms. They are the bulk material's, and lack a thin layer's confinement, though a monolayer's are those of the lone sheet. A crystal's have r²SCAN's shift from spin–orbit coupling, which nothing else has, and a glass's lie in the tails of its bands. Against 10 measured activation energies of H₂'s reaction with dangling bonds and of the H's loss, with zero-point terms, HSE06 was 0.35 eV off on average (16% of their size). That missed our marks, but beat predicting no change between like cases. The others' mean misses were: HISS 0.36 eV (17%), r²SCAN 0.39 eV (18%). At the Si and Ge of a channel, its barriers counted from H₂ in the gas were on average 0.33 eV too low (21%), and its energies to free an H atom 0.48 eV too high (18%). Some of the measured barriers count from H₂ dissolved in the oxide, which could move that first error by 0.1 eV (6%) either way. Those are all in Si, SiGe, SiC or SiO₂, and no other material's, passivant's or step's energy was checked. r²SCAN's anharmonic X–H stretches were on average 2.6% from 12 measured ones, some of them on free surfaces. That failed our check, as it did no better between like cases than predicting no change. Against 10 measured levels of dangling bonds at Si and SiC under SiO₂, HSE06 was 0.58 eV off on average (28% of the gap). That failed our check, as it did no better between like cases than predicting no change. On Si its +1/0 levels were on average 0.31 eV too low (28%), and its 0/−1 levels 0.13 eV too high (12%). On SiC those of a C adatom over a second-layer C, which may not be the measured centre, were 2.01 eV too high (62%). Against 46 measured levels of main-group defects in bulk crystals, placed in the middle of such stacks' channels, HSE06 gave a value for 43, and was 0.13 eV off on average (7% of the gap). That missed our marks, but beat predicting no change between like cases. Against 24 measured levels of transition metals placed likewise, HSE06 was 0.18 eV off on average (13% of the gap). That passed our check. Against 9 measured levels in insulators, which are less surely assigned, HSE06 gave a value for 7, and was 0.54 eV off on average (8% of the insulator's calculated gap), mostly too low. That missed our marks, but beat predicting no change between like cases. Against 36 measured valence offsets at insulators, HSE06 was 0.73 eV off on average (36% of their size), mostly too low. That missed our marks, but beat predicting no change between like cases. HSE06's isotropic hyperfine couplings were a median of 22% from 9 measured ones. That missed our marks, but beat predicting no change between like cases."}, {"for": ["W: a vacancy of S, with monolayer WS₂"], "about": "Plane-wave PAW DFT, with waves that fade out about a cutoff of 510 eV and end at 561, the one k-point (¼, ¼, ¼) and 0.01 eV of Gaussian smearing. The meta-GGA r²SCAN and the screened hybrid HSE06 each relaxed all the atoms, at a fixed lattice. In this stack r²SCAN has rVV10 and HSE06 has D3(BJ), and the others have no dispersion. In the model that corrects for periodic images, the sheet has its bulk crystal's permittivities over one layer's spacing, and a further 0.6 Å of vacuum, with smoothed edges, parts it from the insulator on each side. That width was fitted to the far atoms' potentials in 58 charged states of such stacks with glasses, and in five with h-BN. The learned potential PET-MAD proposed the forms. Each defect is in its lowest held charge, and a group such as OH is whole unless a note says otherwise. A layer's band edges are calculated apart, in the same functional on a k-mesh, and lined up by the potential at its inner atoms. They are the bulk material's, and lack a thin layer's confinement, though a monolayer's are those of the lone sheet. A crystal's have r²SCAN's shift from spin–orbit coupling, which nothing else has, and a glass's lie in the tails of its bands. Against 10 measured activation energies of H₂'s reaction with dangling bonds and of the H's loss, with zero-point terms, HSE06 was 0.35 eV off on average (16% of their size). That missed our marks, but beat predicting no change between like cases. The others' mean misses were: HISS 0.36 eV (17%), r²SCAN 0.39 eV (18%). At the Si and Ge of a channel, its barriers counted from H₂ in the gas were on average 0.33 eV too low (21%), and its energies to free an H atom 0.48 eV too high (18%). Some of the measured barriers count from H₂ dissolved in the oxide, which could move that first error by 0.1 eV (6%) either way. Those are all in Si, SiGe, SiC or SiO₂, and no other material's, passivant's or step's energy was checked. r²SCAN's anharmonic X–H stretches were on average 2.6% from 12 measured ones, some of them on free surfaces. That failed our check, as it did no better between like cases than predicting no change. Against 10 measured levels of dangling bonds at Si and SiC under SiO₂, HSE06 was 0.58 eV off on average (28% of the gap). That failed our check, as it did no better between like cases than predicting no change. On Si its +1/0 levels were on average 0.31 eV too low (28%), and its 0/−1 levels 0.13 eV too high (12%). On SiC those of a C adatom over a second-layer C, which may not be the measured centre, were 2.01 eV too high (62%). Against 46 measured levels of main-group defects in bulk crystals, placed in the middle of such stacks' channels, HSE06 gave a value for 43, and was 0.13 eV off on average (7% of the gap). That missed our marks, but beat predicting no change between like cases. Against 24 measured levels of transition metals placed likewise, HSE06 was 0.18 eV off on average (13% of the gap). That passed our check. Against 9 measured levels in insulators, which are less surely assigned, HSE06 gave a value for 7, and was 0.54 eV off on average (8% of the insulator's calculated gap), mostly too low. That missed our marks, but beat predicting no change between like cases. Against 36 measured valence offsets at insulators, HSE06 was 0.73 eV off on average (36% of their size), mostly too low. That missed our marks, but beat predicting no change between like cases. HSE06's isotropic hyperfine couplings were a median of 22% from 9 measured ones. That missed our marks, but beat predicting no change between like cases."}], "members": [{"member": "Mo: a vacancy of S, with monolayer MoS₂", "note": "Bare: In r²SCAN charge −1 lies 0.12 eV lower, by its relaxation alone, once the defect has moved to a site nearby, which isn't counted here.", "HSE06": 1.28, "HISS": 1.17, "TASK": 1.36, "r²SCAN": 1.16}, {"member": "W: a vacancy of S, with monolayer WS₂", "note": "With the passivant: In HSE06 these atoms have left their sites in the clean stack, by up to 1.7 Å: in charge −2 and −3, F199. The energies and levels of such a charge include that rearrangement. With the passivant: In HSE06's charge −2 and −3 the whole sheet has slid along the film, as only so small a cell allows. That is in its energy.", "HSE06": 1.17, "HISS": 1.14, "TASK": 1.26, "r²SCAN": 1.06}], "agreement": {"margin": 0.05, "HISS against HSE06": {"on_each_member's_sign": {"agree": 2, "disagree": 0}, "on_each_pair's_order": {"agree": 0, "disagree": 0, "too_close_to_tell": 1}, "mean_difference": -0.07, "mean_absolute_difference_as_percent_of_the_mean_size": 5.7, "mean_absolute_difference_in_changes_between_members_as_percent_of_their_mean_size": 72.7}, "TASK against HSE06": {"on_each_member's_sign": {"agree": 2, "disagree": 0}, "on_each_pair's_order": {"agree": 1, "disagree": 0}, "mean_difference": 0.085, "mean_absolute_difference_as_percent_of_the_mean_size": 6.9, "mean_absolute_difference_in_changes_between_members_as_percent_of_their_mean_size": 9.1}, "r²SCAN against HSE06": {"on_each_member's_sign": {"agree": 2, "disagree": 0}, "on_each_pair's_order": {"agree": 1, "disagree": 0}, "mean_difference": -0.115, "mean_absolute_difference_as_percent_of_the_mean_size": 9.4, "mean_absolute_difference_in_changes_between_members_as_percent_of_their_mean_size": 9.1}}}, {"quantity": "the level 0/−1 with the passivant, in eV over the valence edge of the material that each member names", "methods_and_checks": [{"for": ["Mo: a vacancy of S, with monolayer MoS₂"], "about": "Plane-wave PAW DFT, with waves that fade out about a cutoff of 510 eV and end at 561, the one k-point (¼, ¼, ¼) and 0.01 eV of Gaussian smearing. The meta-GGA r²SCAN and the screened hybrid HSE06 each relaxed all the atoms, at a fixed lattice. In this stack r²SCAN has rVV10 and HSE06 has D3(BJ), and the others have no dispersion. In the model that corrects for periodic images, the sheet has its bulk crystal's permittivities over one layer's spacing, and a further 0.6 Å of vacuum, with smoothed edges, parts it from the insulator on each side. That width was fitted to the far atoms' potentials in 58 charged states of such stacks with glasses, and in five with h-BN. The learned potential PET-MAD proposed the forms. Each defect is in its lowest held charge, and a group such as OH is whole unless a note says otherwise. A layer's band edges are calculated apart, in the same functional on a k-mesh, and lined up by the potential at its inner atoms. They are the bulk material's, and lack a thin layer's confinement, though a monolayer's are those of the lone sheet. A crystal's have r²SCAN's shift from spin–orbit coupling, which nothing else has, and a glass's lie in the tails of its bands. Against 10 measured activation energies of H₂'s reaction with dangling bonds and of the H's loss, with zero-point terms, HSE06 was 0.35 eV off on average (16% of their size). That missed our marks, but beat predicting no change between like cases. The others' mean misses were: HISS 0.36 eV (17%), r²SCAN 0.39 eV (18%). At the Si and Ge of a channel, its barriers counted from H₂ in the gas were on average 0.33 eV too low (21%), and its energies to free an H atom 0.48 eV too high (18%). Some of the measured barriers count from H₂ dissolved in the oxide, which could move that first error by 0.1 eV (6%) either way. Those are all in Si, SiGe, SiC or SiO₂, and no other material's, passivant's or step's energy was checked. r²SCAN's anharmonic X–H stretches were on average 2.6% from 12 measured ones, some of them on free surfaces. That failed our check, as it did no better between like cases than predicting no change. Against 10 measured levels of dangling bonds at Si and SiC under SiO₂, HSE06 was 0.58 eV off on average (28% of the gap). That failed our check, as it did no better between like cases than predicting no change. On Si its +1/0 levels were on average 0.31 eV too low (28%), and its 0/−1 levels 0.13 eV too high (12%). On SiC those of a C adatom over a second-layer C, which may not be the measured centre, were 2.01 eV too high (62%). Against 46 measured levels of main-group defects in bulk crystals, placed in the middle of such stacks' channels, HSE06 gave a value for 43, and was 0.13 eV off on average (7% of the gap). That missed our marks, but beat predicting no change between like cases. Against 24 measured levels of transition metals placed likewise, HSE06 was 0.18 eV off on average (13% of the gap). That passed our check. Against 9 measured levels in insulators, which are less surely assigned, HSE06 gave a value for 7, and was 0.54 eV off on average (8% of the insulator's calculated gap), mostly too low. That missed our marks, but beat predicting no change between like cases. Against 36 measured valence offsets at insulators, HSE06 was 0.73 eV off on average (36% of their size), mostly too low. That missed our marks, but beat predicting no change between like cases. HSE06's isotropic hyperfine couplings were a median of 22% from 9 measured ones. That missed our marks, but beat predicting no change between like cases."}, {"for": ["W: a vacancy of S, with monolayer WS₂"], "about": "Plane-wave PAW DFT, with waves that fade out about a cutoff of 510 eV and end at 561, the one k-point (¼, ¼, ¼) and 0.01 eV of Gaussian smearing. The meta-GGA r²SCAN and the screened hybrid HSE06 each relaxed all the atoms, at a fixed lattice. In this stack r²SCAN has rVV10 and HSE06 has D3(BJ), and the others have no dispersion. In the model that corrects for periodic images, the sheet has its bulk crystal's permittivities over one layer's spacing, and a further 0.6 Å of vacuum, with smoothed edges, parts it from the insulator on each side. That width was fitted to the far atoms' potentials in 58 charged states of such stacks with glasses, and in five with h-BN. The learned potential PET-MAD proposed the forms. Each defect is in its lowest held charge, and a group such as OH is whole unless a note says otherwise. A layer's band edges are calculated apart, in the same functional on a k-mesh, and lined up by the potential at its inner atoms. They are the bulk material's, and lack a thin layer's confinement, though a monolayer's are those of the lone sheet. A crystal's have r²SCAN's shift from spin–orbit coupling, which nothing else has, and a glass's lie in the tails of its bands. Against 10 measured activation energies of H₂'s reaction with dangling bonds and of the H's loss, with zero-point terms, HSE06 was 0.35 eV off on average (16% of their size). That missed our marks, but beat predicting no change between like cases. The others' mean misses were: HISS 0.36 eV (17%), r²SCAN 0.39 eV (18%). At the Si and Ge of a channel, its barriers counted from H₂ in the gas were on average 0.33 eV too low (21%), and its energies to free an H atom 0.48 eV too high (18%). Some of the measured barriers count from H₂ dissolved in the oxide, which could move that first error by 0.1 eV (6%) either way. Those are all in Si, SiGe, SiC or SiO₂, and no other material's, passivant's or step's energy was checked. r²SCAN's anharmonic X–H stretches were on average 2.6% from 12 measured ones, some of them on free surfaces. That failed our check, as it did no better between like cases than predicting no change. Against 10 measured levels of dangling bonds at Si and SiC under SiO₂, HSE06 was 0.58 eV off on average (28% of the gap). That failed our check, as it did no better between like cases than predicting no change. On Si its +1/0 levels were on average 0.31 eV too low (28%), and its 0/−1 levels 0.13 eV too high (12%). On SiC those of a C adatom over a second-layer C, which may not be the measured centre, were 2.01 eV too high (62%). Against 46 measured levels of main-group defects in bulk crystals, placed in the middle of such stacks' channels, HSE06 gave a value for 43, and was 0.13 eV off on average (7% of the gap). That missed our marks, but beat predicting no change between like cases. Against 24 measured levels of transition metals placed likewise, HSE06 was 0.18 eV off on average (13% of the gap). That passed our check. Against 9 measured levels in insulators, which are less surely assigned, HSE06 gave a value for 7, and was 0.54 eV off on average (8% of the insulator's calculated gap), mostly too low. That missed our marks, but beat predicting no change between like cases. Against 36 measured valence offsets at insulators, HSE06 was 0.73 eV off on average (36% of their size), mostly too low. That missed our marks, but beat predicting no change between like cases. HSE06's isotropic hyperfine couplings were a median of 22% from 9 measured ones. That missed our marks, but beat predicting no change between like cases."}], "members": [{"member": "Mo: a vacancy of S, with monolayer MoS₂", "note": "Bare: In r²SCAN charge −1 lies 0.12 eV lower, by its relaxation alone, once the defect has moved to a site nearby, which isn't counted here.", "HSE06": 2.02, "HISS": 2.13, "TASK": 2.02, "r²SCAN": 1.75}, {"member": "W: a vacancy of S, with monolayer WS₂", "note": "In HSE06 these two charges are never the lowest together. With the passivant: In HSE06 these atoms have left their sites in the clean stack, by up to 1.7 Å: in charge −2 and −3, F199. The energies and levels of such a charge include that rearrangement. With the passivant: In HSE06's charge −2 and −3 the whole sheet has slid along the film, as only so small a cell allows. That is in its energy.", "HSE06": 1.8, "HISS": 1.94, "TASK": 1.89, "r²SCAN": 1.56}], "agreement": {"margin": 0.05, "HISS against HSE06": {"on_each_member's_sign": {"agree": 2, "disagree": 0}, "on_each_pair's_order": {"agree": 1, "disagree": 0}, "mean_difference": 0.125, "mean_absolute_difference_as_percent_of_the_mean_size": 6.5, "mean_absolute_difference_in_changes_between_members_as_percent_of_their_mean_size": 13.6}, "TASK against HSE06": {"on_each_member's_sign": {"agree": 2, "disagree": 0}, "on_each_pair's_order": {"agree": 1, "disagree": 0}, "mean_difference": 0.045, "mean_absolute_difference_as_percent_of_the_mean_size": 2.4, "mean_absolute_difference_in_changes_between_members_as_percent_of_their_mean_size": 40.9}, "r²SCAN against HSE06": {"on_each_member's_sign": {"agree": 2, "disagree": 0}, "on_each_pair's_order": {"agree": 1, "disagree": 0}, "mean_difference": -0.255, "mean_absolute_difference_as_percent_of_the_mean_size": 13.4, "mean_absolute_difference_in_changes_between_members_as_percent_of_their_mean_size": 13.6}}}, {"quantity": "the level −1/−2 with the passivant, in eV over the valence edge of the material that each member names", "methods_and_checks": [{"for": ["Mo: a vacancy of S, with monolayer MoS₂"], "about": "Plane-wave PAW DFT, with waves that fade out about a cutoff of 510 eV and end at 561, the one k-point (¼, ¼, ¼) and 0.01 eV of Gaussian smearing. The meta-GGA r²SCAN and the screened hybrid HSE06 each relaxed all the atoms, at a fixed lattice. In this stack r²SCAN has rVV10 and HSE06 has D3(BJ), and the others have no dispersion. In the model that corrects for periodic images, the sheet has its bulk crystal's permittivities over one layer's spacing, and a further 0.6 Å of vacuum, with smoothed edges, parts it from the insulator on each side. That width was fitted to the far atoms' potentials in 58 charged states of such stacks with glasses, and in five with h-BN. The learned potential PET-MAD proposed the forms. Each defect is in its lowest held charge, and a group such as OH is whole unless a note says otherwise. A layer's band edges are calculated apart, in the same functional on a k-mesh, and lined up by the potential at its inner atoms. They are the bulk material's, and lack a thin layer's confinement, though a monolayer's are those of the lone sheet. A crystal's have r²SCAN's shift from spin–orbit coupling, which nothing else has, and a glass's lie in the tails of its bands. Against 10 measured activation energies of H₂'s reaction with dangling bonds and of the H's loss, with zero-point terms, HSE06 was 0.35 eV off on average (16% of their size). That missed our marks, but beat predicting no change between like cases. The others' mean misses were: HISS 0.36 eV (17%), r²SCAN 0.39 eV (18%). At the Si and Ge of a channel, its barriers counted from H₂ in the gas were on average 0.33 eV too low (21%), and its energies to free an H atom 0.48 eV too high (18%). Some of the measured barriers count from H₂ dissolved in the oxide, which could move that first error by 0.1 eV (6%) either way. Those are all in Si, SiGe, SiC or SiO₂, and no other material's, passivant's or step's energy was checked. r²SCAN's anharmonic X–H stretches were on average 2.6% from 12 measured ones, some of them on free surfaces. That failed our check, as it did no better between like cases than predicting no change. Against 10 measured levels of dangling bonds at Si and SiC under SiO₂, HSE06 was 0.58 eV off on average (28% of the gap). That failed our check, as it did no better between like cases than predicting no change. On Si its +1/0 levels were on average 0.31 eV too low (28%), and its 0/−1 levels 0.13 eV too high (12%). On SiC those of a C adatom over a second-layer C, which may not be the measured centre, were 2.01 eV too high (62%). Against 46 measured levels of main-group defects in bulk crystals, placed in the middle of such stacks' channels, HSE06 gave a value for 43, and was 0.13 eV off on average (7% of the gap). That missed our marks, but beat predicting no change between like cases. Against 24 measured levels of transition metals placed likewise, HSE06 was 0.18 eV off on average (13% of the gap). That passed our check. Against 9 measured levels in insulators, which are less surely assigned, HSE06 gave a value for 7, and was 0.54 eV off on average (8% of the insulator's calculated gap), mostly too low. That missed our marks, but beat predicting no change between like cases. Against 36 measured valence offsets at insulators, HSE06 was 0.73 eV off on average (36% of their size), mostly too low. That missed our marks, but beat predicting no change between like cases. HSE06's isotropic hyperfine couplings were a median of 22% from 9 measured ones. That missed our marks, but beat predicting no change between like cases."}, {"for": ["W: a vacancy of S, with monolayer WS₂"], "about": "Plane-wave PAW DFT, with waves that fade out about a cutoff of 510 eV and end at 561, the one k-point (¼, ¼, ¼) and 0.01 eV of Gaussian smearing. The meta-GGA r²SCAN and the screened hybrid HSE06 each relaxed all the atoms, at a fixed lattice. In this stack r²SCAN has rVV10 and HSE06 has D3(BJ), and the others have no dispersion. In the model that corrects for periodic images, the sheet has its bulk crystal's permittivities over one layer's spacing, and a further 0.6 Å of vacuum, with smoothed edges, parts it from the insulator on each side. That width was fitted to the far atoms' potentials in 58 charged states of such stacks with glasses, and in five with h-BN. The learned potential PET-MAD proposed the forms. Each defect is in its lowest held charge, and a group such as OH is whole unless a note says otherwise. A layer's band edges are calculated apart, in the same functional on a k-mesh, and lined up by the potential at its inner atoms. They are the bulk material's, and lack a thin layer's confinement, though a monolayer's are those of the lone sheet. A crystal's have r²SCAN's shift from spin–orbit coupling, which nothing else has, and a glass's lie in the tails of its bands. Against 10 measured activation energies of H₂'s reaction with dangling bonds and of the H's loss, with zero-point terms, HSE06 was 0.35 eV off on average (16% of their size). That missed our marks, but beat predicting no change between like cases. The others' mean misses were: HISS 0.36 eV (17%), r²SCAN 0.39 eV (18%). At the Si and Ge of a channel, its barriers counted from H₂ in the gas were on average 0.33 eV too low (21%), and its energies to free an H atom 0.48 eV too high (18%). Some of the measured barriers count from H₂ dissolved in the oxide, which could move that first error by 0.1 eV (6%) either way. Those are all in Si, SiGe, SiC or SiO₂, and no other material's, passivant's or step's energy was checked. r²SCAN's anharmonic X–H stretches were on average 2.6% from 12 measured ones, some of them on free surfaces. That failed our check, as it did no better between like cases than predicting no change. Against 10 measured levels of dangling bonds at Si and SiC under SiO₂, HSE06 was 0.58 eV off on average (28% of the gap). That failed our check, as it did no better between like cases than predicting no change. On Si its +1/0 levels were on average 0.31 eV too low (28%), and its 0/−1 levels 0.13 eV too high (12%). On SiC those of a C adatom over a second-layer C, which may not be the measured centre, were 2.01 eV too high (62%). Against 46 measured levels of main-group defects in bulk crystals, placed in the middle of such stacks' channels, HSE06 gave a value for 43, and was 0.13 eV off on average (7% of the gap). That missed our marks, but beat predicting no change between like cases. Against 24 measured levels of transition metals placed likewise, HSE06 was 0.18 eV off on average (13% of the gap). That passed our check. Against 9 measured levels in insulators, which are less surely assigned, HSE06 gave a value for 7, and was 0.54 eV off on average (8% of the insulator's calculated gap), mostly too low. That missed our marks, but beat predicting no change between like cases. Against 36 measured valence offsets at insulators, HSE06 was 0.73 eV off on average (36% of their size), mostly too low. That missed our marks, but beat predicting no change between like cases. HSE06's isotropic hyperfine couplings were a median of 22% from 9 measured ones. That missed our marks, but beat predicting no change between like cases."}], "members": [{"member": "Mo: a vacancy of S, with monolayer MoS₂", "note": "Bare: In r²SCAN charge −1 lies 0.12 eV lower, by its relaxation alone, once the defect has moved to a site nearby, which isn't counted here.", "HSE06": 2.45, "HISS": 2.25, "TASK": 2.45, "r²SCAN": 2.24}, {"member": "W: a vacancy of S, with monolayer WS₂", "note": "In HSE06 these two charges are never the lowest together. With the passivant: In HSE06 these atoms have left their sites in the clean stack, by up to 1.7 Å: in charge −2 and −3, F199. The energies and levels of such a charge include that rearrangement. With the passivant: In HSE06's charge −2 and −3 the whole sheet has slid along the film, as only so small a cell allows. That is in its energy.", "HSE06": 1.77, "HISS": 1.84, "TASK": 1.76, "r²SCAN": 1.53}], "agreement": {"margin": 0.05, "HISS against HSE06": {"on_each_member's_sign": {"agree": 2, "disagree": 0}, "on_each_pair's_order": {"agree": 1, "disagree": 0}, "mean_difference": -0.065, "mean_absolute_difference_as_percent_of_the_mean_size": 6.4, "mean_absolute_difference_in_changes_between_members_as_percent_of_their_mean_size": 39.7}, "TASK against HSE06": {"on_each_member's_sign": {"agree": 2, "disagree": 0}, "on_each_pair's_order": {"agree": 1, "disagree": 0}, "mean_difference": -0.005, "mean_absolute_difference_as_percent_of_the_mean_size": 0.2, "mean_absolute_difference_in_changes_between_members_as_percent_of_their_mean_size": 1.5}, "r²SCAN against HSE06": {"on_each_member's_sign": {"agree": 2, "disagree": 0}, "on_each_pair's_order": {"agree": 1, "disagree": 0}, "mean_difference": -0.225, "mean_absolute_difference_as_percent_of_the_mean_size": 10.7, "mean_absolute_difference_in_changes_between_members_as_percent_of_their_mean_size": 4.4}}}]}